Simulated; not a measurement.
{"formula": "KO4H4F", "space_group": "Pbca", "property": "relaxed structure and formation energy", "method": {"name": "r²SCAN", "program": "dft", "known_error": "On oxides and halides in our tests, it missed measured formation enthalpies by 0.07 eV per atom and volumes by 1% on average. Its competing phases and elements may have used any of our builds. Put on one zero, their energies agreed within 0.13 meV per atom in nine of ten, but about one magnetic run in fifty ended in another state."}, "notes": ["A learned potential took the relaxation's first steps, and DFT finished it. No distortion of lower symmetry was looked for, except any that an order of spins or orbitals brings, so the crystal may be unstable against one.", "The hull is built from a list of measured and predicted phases of these elements, in the same method. Most of those were relaxed by a learned potential and then loosely by DFT, which in a few left the potential's cell as it was.", "The formation energy leaves out zero-point energy, which matters with so much hydrogen.", "A label such as O1 counts that element's sites, in the structure's order.", "The formation energy is relative to bcc K, O₂ molecules, H₂ molecules and F₂ molecules.", "The relaxed crystal is itself among the listed phases, one from the Materials Project.", "The gap in r²SCAN is typically 20 to 30% too narrow, by our tests."], "structure": {"cell": {"a": 5.972, "b": 12.101, "c": 11.103}, "sites": [["K", "8c", 0.1924, 0.13, 0.0545], ["O", "8c", 0.114, 0.66, 0.6386], ["O", "8c", 0.1267, 0.1163, 0.3297], ["O", "8c", 0.2097, 0.0779, 0.6451], ["O", "8c", 0.2316, 0.5249, 0.367], ["H", "8c", 0.0749, 0.1257, 0.6352], ["H", "8c", 0.1058, 0.685, 0.7242], ["H", "8c", 0.2087, 0.0133, 0.7897], ["H", "8c", 0.2301, 0.1797, 0.3423], ["F", "8c", 0.1031, 0.7199, 0.8605]], "relaxed_in": "r²SCAN", "before_relaxation": {"source": "a calculated one from the Materials Project", "space_group": "Pbca", "cell": {"a": 6.16, "b": 12.311, "c": 11.307}, "sites": [["K", "8c", 0.1933, 0.1295, 0.0532], ["O", "8c", 0.1095, 0.6608, 0.6414], ["O", "8c", 0.1315, 0.1186, 0.3339], ["O", "8c", 0.2173, 0.079, 0.645], ["O", "8c", 0.2296, 0.5266, 0.3675], ["H", "8c", 0.0848, 0.127, 0.6353], ["H", "8c", 0.1054, 0.6846, 0.727], ["H", "8c", 0.2168, 0.0129, 0.7905], ["H", "8c", 0.2344, 0.181, 0.3476], ["F", "8c", 0.0981, 0.7178, 0.8619]]}}, "values": {"formation_energy_eV_per_atom": -1.035, "energy_above_hull_meV_per_atom": 192, "cohesive_energy_eV_per_atom": 3.28, "band_gap_eV": 5.24, "gap_is_direct": true, "least_direct_gap_eV": 5.24, "density_g_per_cm3": 2.09, "volume_Å3_per_atom": 10.03, "magnetic_order": "none", "dimensions_of_bonding": 3, "is_polar": false, "nearest_neighbours_Å": {"O–H": 0.98, "H–F": 1.56, "K–F": 2.7}, "neighbours": {"K": "2 F at 2.70 and 2.71 Å and 7 O at 2.77 to 3.09 Å [5 more O at 3.62 to 3.72 Å]", "O1, O2 and O4": "1 H at 0.98 to 1.00 Å, 1 O at 1.45 Å and 2 K at 2.81 to 3.09 Å", "O3": "1 H at 1.00 Å, 1 O at 1.45 Å and 1 K at 2.77 Å", "H1, H2 and H4": "1 O at 0.99 to 1.00 Å, facing 1 F at 1.56 to 1.58 Å (O–H···F 166 to 179°)", "H3": "1 O at 0.98 Å, facing 1 O at 1.78 Å (O–H···O 171°)", "F": "3 H (1 at 1.56, 1 at 1.57 and 1 at 1.58 Å) (bonded to other atoms) and 2 K at 2.70 and 2.71 Å (K–F–K 107°)"}, "lowest_mixture_of_other_formulas": [{"formula": "KF·2H2O", "space_group": "Pmc2_1", "share_of_atoms": 0.8, "formation_energy_eV_per_atom": -1.526, "structure_is_from": "the Materials Project"}, {"formula": "O2", "space_group": "C2/m", "share_of_atoms": 0.2, "formation_energy_eV_per_atom": -0.028, "structure_is_from": "the Materials Project"}], "energy_above_that_mixture_meV_per_atom": 192}, "notes_on_the_results": {"notes": ["Another structure of this formula, one from the Materials Project in space group Pbca too but with its atoms arranged differently, lies 161 meV per atom below the crystal. That structure has a formation energy of −1.196 eV per atom and 11.6 Å³ per atom, and is listed with 80 atoms in its primitive cell. On its own mesh of k-points, that structure's gap is 2.5 eV in r²SCAN (a full calculation may find another magnetic order, and a gap that differs by about 1 eV).", "No moments survive from a start with parallel spins.", "The band gap is direct, at Γ."]}, "run_times": {"relaxation_and_ground_state": ["The learned potential PET-MAD, first guess at the structure, which DFT may not use (80 atoms): 28 s on 4 vCPUs (AMD EPYC).", "r²SCAN single point, 2 runs (80 atoms): 15 s (60 k-points) and 20 s (12 k-points, spin-polarised) on 16 vCPUs (AMD EPYC).", "r²SCAN relaxation (80 atoms, 12 k-points, 7 steps): 24 s on 16 vCPUs (AMD EPYC).", "r²SCAN single point with band energies, 2 runs (80 atoms, 12 k-points): 16 s (bands at 9 k-points) and 48 s (bands at 50 k-points) on 16 vCPUs (AMD EPYC).", "Together these used 35 vCPU-minutes."]}}